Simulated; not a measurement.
{"formula": "PbAtF", "space_group": "P4/nmm", "property": "band gap", "method": {"name": "HSE06, without phonons or spin–orbit coupling, but for the values that name the coupling", "program": "dft", "known_error": "In our tests on ten halides of Tl or Pb, HSE06 without spin–orbit coupling missed the measured gap by 0.3 eV on average, either way."}, "notes": ["The change that spin–orbit coupling makes to the gap is from HSE06 made self-consistent with it.", "In our tests on five halides of Tl or Pb, HSE06's gap with the coupling was 0.4 to 1.0 eV narrower than the measured one.", "The remaining notes are on the crystal's structure and ground state.", "Nearly all the compounds of At from which the hull is built are copies of like elements' compounds, so a missing competing phase is likelier than usual.", "Spin–orbit coupling, left out unless a result names it, is strong in At. In our r²SCAN tests it raised four astatides' formation energies by 0.2 eV per At atom, lowered KAtF₄'s by as much, and narrowed the astatides' gaps by up to 0.9 eV.", "The ground state's two gaps alone don't show whether spin–orbit coupling has inverted the bands."], "structure": {"origin_choice": 2, "cell": {"a": 4.235, "c": 9.306}, "sites": [["Pb", "2c", 0.25, 0.25, 0.1527], ["At", "2c", 0.25, 0.25, 0.6668], ["F", "2a", 0.75, 0.25, 0]], "relaxed_in": "r²SCAN+rVV10", "starting_structure": "a guess, made by putting other elements into another crystal's structure, with its cell estimated from like compounds, by learned potentials and a fit to DFT's volumes"}, "values": {"band_gap_eV": 2.24, "gap_type": "direct", "valence_top_at": "Z", "conduction_bottom_at": "Z", "least_direct_gap_eV": 2.24, "band_gap_with_spin_orbit_eV": 1.28, "least_direct_gap_with_spin_orbit_eV": 1.28}, "ground_state": {"method": "r²SCAN+rVV10", "program": "dft", "energy_above_hull_meV_per_atom": 1, "band_gap_eV": 1.82, "band_gap_with_spin_orbit_eV": 0.96, "magnetic_order": "none"}, "run_times": {"this_property": ["HSE06 single point with band energies (6 atoms, 64 k-points, bands at 1 k-point): 14 s on 16 vCPUs (AMD EPYC).", "HSE06+SOC single point (6 atoms, 64 k-points): 2.2 min on 16 vCPUs (Intel Xeon).", "Together these used 39 vCPU-minutes."]}}